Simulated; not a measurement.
{"formula": "AlNpF6", "space_group": "Fm-3m", "property": "relaxed structure and formation energy", "method": {"name": "r²SCAN+U (U = 1 eV on Np)", "program": "dft", "known_error": "On 18 oxides and halides of Np and Pu in our tests, each left out of the fit of its elements' energies, it missed measured formation enthalpies by 0.04 eV per atom on average, but, partly against estimated enthalpies, it put some halides 0.05 to 0.27 too low."}, "notes": ["A learned potential took the relaxation's first steps, and DFT finished it. No distortion of lower symmetry was looked for, except any that an order of spins or orbitals brings, so the crystal may be unstable against one.", "The values with spin–orbit coupling rest on a further run, with no atom moved and the spins started along c. All the others leave it out.", "The hull is built from a list of measured and predicted phases of these elements, in the same method. Most of those were relaxed by a learned potential and then loosely by DFT, which in a few left the potential's cell as it was.", "The energies of the metals with a U, and of O₂, F₂ and Cl₂, each have a shift that is fitted to measured formation enthalpies.", "In our tests on halides, partly against estimated enthalpies, the method favoured trivalent Np too much, by up to 0.25 eV per atom, which bears on the energy above the hull.", "The formation energy is relative to fcc Al, Np's fitted energy and F₂'s fitted energy.", "Our list of phases has no other structure of this formula, so none was compared.", "The moments on neptunium are the spins alone, without the orbital moment, which opposes the spin and is usually as large or larger. The real moments on neptunium, and their order, may be quite different, or they may vanish.", "Neptunium has no stable isotope, so this crystal is radioactive.", "The formation energy isn't corrected for spin–orbit coupling.", "In our tests on NpO₂ and PuO₂, the gap in r²SCAN+U was 0.9 to 1.4 eV too narrow (against the measured gaps in McCleskey et al., J. Appl. Phys. 113, 013515, 2013).", "With spin–orbit coupling a gap in r²SCAN+U is usually too narrow, so it needn't be nearer the real one than the gap without.", "r²SCAN+U can choose the wrong magnetic order, or give one to a crystal that really has none."], "caution": "Some of these results are doubtful; see the notes after them.", "values": {"formation_energy_eV_per_atom": -3.935, "energy_above_hull_meV_per_atom": 113, "band_gap_eV": 2.77, "gap_is_direct": false, "least_direct_gap_eV": 2.78, "density_g_per_cm3": 4.47, "volume_Å3_per_atom": 17.56, "magnetic_order": "ferromagnetic", "kind_of_order_is_decided_in_this_method": false, "net_moment_μB_per_formula_unit": 4.0, "band_gap_with_spin_orbit_eV": 2.51, "dimensions_of_bonding": 3, "is_polar": false, "nearest_neighbours_Å": {"Al–F": 1.81, "Np–F": 2.32}, "neighbours": {"Al": "6 F at 1.81 Å [AlF₆ octahedron]", "Np": "6 F at 2.32 Å [NpF₆ octahedron]", "F": "1 Al at 1.81 Å and 1 Np at 2.32 Å"}, "lowest_mixture_of_other_formulas": [{"formula": "AlF3", "space_group": "R-3c", "share_of_atoms": 0.5, "formation_energy_eV_per_atom": -3.886, "structure_is_from": "the Materials Project"}, {"formula": "NpF3", "space_group": "P6_3cm", "share_of_atoms": 0.5, "formation_energy_eV_per_atom": -4.209, "structure_is_by_analogy": true}], "energy_above_that_mixture_meV_per_atom": 113}, "structure": {"cell": {"a": 8.251}, "sites": [["Al", "4a", 0, 0, 0], ["Np", "4b", 0.5, 0.5, 0.5], ["F", "24e", 0.219, 0, 0]], "relaxed_in": "r²SCAN+U (U = 1 eV on Np)", "before_relaxation": {"source": "a calculated one from the Alexandria database", "space_group": "Fm-3m", "cell": {"a": 8.258}, "sites": [["Al", "4a", 0, 0, 0], ["Np", "4b", 0.5, 0.5, 0.5], ["F", "24e", 0.2213, 0, 0]]}}, "notes_on_the_results": {"notes": ["The lowest orders that were compared lie within 1 meV per magnetic atom of each other, so in this method the crystal would order only below about 10 K, if at all, unless other pairs of spins couple more strongly.", "Through its 6 F, Al shares corners with 6 Np. Through its 6 F, Np shares corners with 6 Al.", "The magnetic order is undecided, since the lowest states are too close to rank with confidence.", "An order of the f orbitals strains the crystal by up to 2.3% and shifts atoms by up to 0.03 Å, which is averaged out in the structure that is given.", "Occupations of the f shells' natural orbitals, out of 1 for each spin, with U = 1 eV on Np: Np, majority 1.00 × 4, 0.03 × 2, 0.01 and minority 0.03 × 3, 0.01 × 3, 0.00. These 5f orbitals are found without spin–orbit coupling, which would mix them, so the real states are combinations of them.", "The electrons with a U may settle in several states, and this is the lowest that a search found in this cell. The orbitals with a U have less symmetry than the starting structure, and the atoms were free to follow. An order of f orbitals can distort a crystal far more here than it really does.", "The band gap is indirect, from Γ to L. Both edges of the gap belong to the majority spin. The least direct gap within one spin lies at Γ."]}, "run_times": {"relaxation_and_ground_state": ["The learned potential PET-OMat, first guess at the structure, which DFT may not use (8 atoms): 8 s on 4 vCPUs (AMD EPYC).", "r²SCAN+U single point, 10 runs (spin-polarised): from 10 s (8 atoms, 4×4×4 k-mesh, light settings) to 48 s (8 atoms, 4×4×4 k-mesh) on 4 vCPUs (Intel Xeon), summing to 3.6 min.", "r²SCAN+U single point (16 atoms, 160 k-points, spin-polarised): 35 s on 16 vCPUs (Intel Xeon).", "r²SCAN+U search for the lowest filling of the orbitals, 3 runs (8 atoms, spin-polarised, light settings): from 15 s to 48 s (both of those: 16 k-points) on 4 vCPUs (Intel Xeon), summing to 1.7 min.", "r²SCAN+U relaxation, 3 runs (8 atoms, 4×4×4 k-mesh, spin-polarised): from 52 s (4 steps) to 3.2 min (6 steps) on 4 vCPUs (Intel Xeon), summing to 5.4 min.", "r²SCAN+U relaxation (8 atoms, 320 k-points, spin-polarised, 2 steps): 15 s on 16 vCPUs (Intel Xeon).", "r²SCAN+U single point with band energies (8 atoms, 320 k-points, bands at 61 k-points, spin-polarised): 12 s on 16 vCPUs (Intel Xeon).", "r²SCAN+U single point with band energies, 2 runs (8 atoms, bands at 13 k-points, spin-polarised): 38 s (50 k-points) and 75 s (320 k-points) on 4 vCPUs (Intel Xeon).", "r²SCAN+U+SOC single point with band energies (8 atoms, 50 k-points, bands at 13 k-points): 4.1 min on 4 vCPUs (Intel Xeon).", "r²SCAN+U+SOC single point with band energies (8 atoms, 50 k-points, with a search for the band edges over many further k-points): 1.9 min on 16 vCPUs (Intel Xeon).", "Together these used 1.9 vCPU-hours."]}}